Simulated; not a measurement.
{"formula": "BaBiO2I", "space_group": "Cmcm", "property": "spin–orbit splittings at the band edges", "method": {"name": "r²SCAN with spin–orbit coupling", "program": "dft", "known_error": "In our tests on 11 semiconductors with no atom heavier than tellurium, r²SCAN's split-off energies were typically 5% under the measured ones (in Carrier and Wei, arXiv:cond-mat/0403409), while its gaps are usually too narrow, and its spin splittings have had only one test against measurement (Sakano et al., arXiv:1205.3005)."}, "notes": ["The bands, and so the gap, were made self-consistent with spin–orbit coupling, with no atom moved.", "The crystal has an inversion, which with time reversal keeps every level twofold, so no band's spins are split.", "Coordinates of k are in the reciprocal axes of the conventional cell.", "The remaining notes are on the crystal's structure and ground state.", "With spin–orbit coupling a gap in r²SCAN is usually too narrow, so it needn't be nearer the real one than the gap without."], "structure": {"cell": {"a": 6.11, "b": 14.274, "c": 5.864}, "sites": [["Ba", "4c", 0, 0.1009, 0.25], ["Bi", "4c", 0, 0.432, 0.25], ["O", "8e", 0.2785, 0, 0], ["I", "4c", 0, 0.7527, 0.25]], "relaxed_in": "r²SCAN", "starting_structure": "a measured one from the Crystallography Open Database"}, "values": {"r²SCAN_gap_without_the_coupling_eV": 3.43, "r²SCAN_gap_with_the_coupling_eV": 3.13, "valence_top_at": "near k = (0.57, 0, 0.01)", "conduction_bottom_at": "near k = (0.21, 0.04, 0)", "valence_spin_splitting_meV": 0, "valence_spin_splitting_coefficient_α_eV_Å": 0, "conduction_spin_splitting_meV": 0, "conduction_spin_splitting_coefficient_α_eV_Å": 0}, "ground_state": {"method": "r²SCAN", "program": "dft", "energy_above_hull_meV_per_atom": 0, "magnetic_order": "none"}, "notes_on_the_results": {"notes": ["Without the coupling, neither edge is a threefold level that lies clear of the other bands, so no split-off energy is given.", "The remaining notes are on the crystal's structure and ground state.", "Without spin–orbit coupling, a wide gap in r²SCAN of an oxide of Bi is typically within about 10% of the measured edge of absorption."]}, "run_times": {"this_property": ["r²SCAN+SOC single point with band energies (10 atoms, 36 k-points, with a search for the band edges over many further k-points): 11 s on 16 vCPUs (AMD EPYC)."]}}